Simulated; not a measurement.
{"formula": "Cu10Ge3", "space_group": "P6_3", "property": "relaxed structure and formation energy", "method": {"name": "r²SCAN", "program": "dft", "known_error": "On alloys and other crystals with few anions or none in our tests, it missed measured formation enthalpies by 0.05 eV per atom and volumes by 1.5% on average. Its competing phases and elements may have used any of our builds. Put on one zero, their energies agreed within 0.13 meV per atom in nine of ten, but about one magnetic run in fifty ended in another state."}, "notes": ["A learned potential took the relaxation's first steps, and DFT finished it. No distortion of lower symmetry was looked for, except any that an order of spins or orbitals brings, so the crystal may be unstable against one.", "The hull is built from a list of measured and predicted phases of these elements, in the same method. Most of those were relaxed by a learned potential and then loosely by DFT, which in a few left the potential's cell as it was.", "In our tests the cohesive energies of 22 transition metals missed by 0.4 eV per atom on average, and a compound carries its elements' errors in proportion.", "The states at the Fermi level are averaged over about 0.1 eV.", "A label such as Cu1 counts that element's sites, in the structure's order.", "The formation energy is relative to fcc Cu and diamond Ge."], "caution": "Some of these results are doubtful; see the notes after them.", "structure": {"cell": {"a": 7.073, "c": 7.514}, "sites": [["Cu", "2a", 0, 0, 0], ["Cu", "2b", "1/3", "2/3", 0.0868], ["Cu", "2b", "1/3", "2/3", 0.4114], ["Cu", "2b", "1/3", "2/3", 0.7536], ["Cu", "6c", 0.0258, 0.7085, 0.2475], ["Cu", "6c", 0.0291, 0.6722, 0.5849], ["Ge", "6c", 0.0219, 0.6757, 0.9163]], "relaxed_in": "r²SCAN", "before_relaxation": {"source": "a guess, made by putting other elements into another crystal's structure, and relaxing or resizing it with learned potentials", "space_group": "P6_3", "cell": {"a": 7.064, "c": 7.523}, "sites": [["Cu", "2a", 0, 0, 0], ["Cu", "2b", "1/3", "2/3", 0.0833], ["Cu", "2b", "1/3", "2/3", 0.4098], ["Cu", "2b", "1/3", "2/3", 0.7527], ["Cu", "6c", 0.0263, 0.7109, 0.2469], ["Cu", "6c", 0.0294, 0.6718, 0.5845], ["Ge", "6c", 0.0225, 0.6767, 0.9161]]}}, "values": {"formation_energy_eV_per_atom": 0.036, "energy_above_hull_meV_per_atom": 36, "cohesive_energy_eV_per_atom": 3.85, "band_gap_eV": 0.0, "states_at_fermi_level_per_eV_per_atom": 0.21, "unenhanced_sommerfeld_coefficient_mJ_per_K2_per_mol_of_atoms": 0.5, "density_g_per_cm3": 8.7, "volume_Å3_per_atom": 12.52, "magnetic_order": "none", "dimensions_of_bonding": 3, "is_polar": true, "nearest_neighbours_Å": {"Cu–Cu": 2.44, "Cu–Ge": 2.46}, "neighbours": {"Cu1": "3 Ge at 2.46 Å and 9 Cu (3 at 2.51, 3 at 2.85 and 3 at 2.87 Å)", "Cu2 and Cu4": "8 Cu at 2.44 to 2.63 Å and 3 Ge at 2.55 to 2.58 Å", "Cu3": "8 Cu at 2.44 to 2.64 Å and 3 Ge at 2.47 Å", "Cu5": "4 Ge at 2.50 to 2.86 Å and 9 Cu at 2.55 to 2.87 Å", "Cu6": "8 Cu at 2.48 to 2.80 Å and 4 Ge at 2.49 to 2.75 Å [anticuboctahedron]", "Ge": "12 Cu at 2.46 to 2.86 Å [anticuboctahedron]"}, "shortest_distances_of_other_pairs_Å": {"Ge–Ge": 3.87}, "lowest_mixture_of_other_formulas": [{"formula": "Cu", "share_of_atoms": 0.769}, {"formula": "Ge", "share_of_atoms": 0.231}], "energy_above_that_mixture_meV_per_atom": 36}, "notes_on_the_results": {"notes": ["Learned potentials relaxed some other structures of this formula and put them higher, and DFT didn't calculate them, so one may still be lower. The nearest is in space group P6_3/m, and is estimated to lie about 20 meV per atom higher.", "The relaxed crystal is itself among the listed phases, one built by analogy with a form of Cu₁₀Sn₃.", "No lower state came from starting with parallel spins."]}, "run_times": {"relaxation_and_ground_state": ["The learned potential PET-MAD, first guess at the structure, which DFT may not use (26 atoms): 14 s on 4 vCPUs (AMD EPYC).", "r²SCAN single point, 2 runs (26 atoms): 34 s (5×5×5 k-mesh, light settings) and 36 s (48 k-points, spin-polarised) on 4 vCPUs (AMD EPYC).", "r²SCAN single point, 3 runs (26 atoms): from 19 s (5×5×5 k-mesh, spin-polarised, light settings) to 26 s (7×7×7 k-mesh) on 16 vCPUs (AMD EPYC), summing to 66 s.", "r²SCAN relaxation, 2 runs (26 atoms, 5 steps): 26 s (135 k-points) and 40 s (7×7×7 k-mesh) on 16 vCPUs (AMD EPYC).", "r²SCAN single point with band energies (26 atoms, 6×6×6 k-mesh, bands at 114 k-points): 49 s on 16 vCPUs (AMD EPYC).", "Together these used 54 vCPU-minutes."]}}